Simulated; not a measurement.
{"step": "NH3* → NH2* + H*", "covered_by": "C2H5*, 8 in the cell, or 5.9 a nm²", "face": "Ru(10-15)", "about": "Part of a network of reactions for the thermal atomic layer deposition of Ru on itself. The slab was cut from the crystal at rev-vdW-DF2's lattice (a = 2.711, c = 4.276 Å), and is 7.2 Å thick, with its lowest 50% of atoms held. It has narrow (0001) terraces, between steps of both close-packed sorts. In rev-vdW-DF2's tests of this slab with Cl, CO and an adatom, a finer k-mesh than the energies' moved an energy of adsorption by up to 0.01 eV (0.6%), a wider cell (where the site was the same) by 0.01 eV (0.6%), and more held layers by 0.13 eV (7.0%), where the percentages are of those energies' mean size.", "method": "Plane-wave PAW DFT in our DFT code. rev-vdW-DF2 made the structures and vibrations, from starts that learned potentials proposed, and r²SCAN+rVV10, optB88-vdW and RPBE are single points on those structures. optB88-vdW is close kin to rev-vdW-DF2, so their agreement shows little. RPBE has no dispersion, so it binds large fragments too weakly, to the slab and to each other. A star marks what is adsorbed. Energies are electronic, with no zero-point energy unless they say so. PET-MAD ran with D3 dispersion. The slab is Ru80, with its lowest 40 atoms held, in a cell of 1.35 nm² by 25 Å, with a dipole correction. Its k-mesh is 2×2 shifted for structures and 3×3 for energies, which are extrapolated from a Gaussian smearing of 0.2 eV. Each energy had a search for lower electronic states. rev-vdW-DF2's also tested for a magnet, and the other methods have spin only where it found one. In a bond or a structure the slab's atoms are marked (s) and the layer's (l), and z is from the slab's highest atom under the layer alone. Atoms count as bonded within 1.22 times the sum of their covalent radii plus 0.1 Å, and hollows of different stacking aren't told apart. Wavenumbers are with the slab held still, so by the reduced mass the stretch of a bond to one of its atoms is too low, by up to about half where that atom is much the lighter. The layer is held still too, so the stretch of a heavy atom's bond to one of its light atoms can be several times too low. The layer's copies are spectators, and whatever the equation names is added to them. Every structure has that same count, which stay whole on the slab but are arranged anew, and its energy is taken against the layer alone, as its own search arranged it, which needn't be the lowest way. What is added can squeeze the spectators into the rest of a small cell, which can cost more than on a wide face at this coverage. Only a metal atom that is added, bare or in a complex, may bond to spectators, and not if one of its ligands is their like. Any other bond to one counts as another species, and so as another step. Whether such a layer would form, or last at a process's temperature, isn't tested here. Each reactant and product is at its lowest found, in a cell of its own with the whole layer.", "the_layer_alone_in_rev-vdW-DF2": {"copies_by_their_bonds": {"C to 2 Ru; H to 1 Ru": 3, "C to 1 Ru": 2, "C to 3 Ru; H to 1 Ru (×2)": 1, "C to 2 Ru": 1, "C to 3 Ru": 1}}, "search": "The learned potential PET-MAD began 18 scans and 40 guesses with the bonds half made, tried tops in 112 further arrangements of the spectators, and refined the lowest. DFT tried 3 of its lowest paths, and a lower one may exist. Moves between sites, of the spectators too, are taken to be faster than the step.", "known_errors": ["Against 15 barriers of small molecules on Ru, Rh, Ir and NiAl, derived from measurements (three are those of functionals that match molecular beams, one of them RPBE), the mean absolute error was 0.41 eV (46% of the mean size) in rev-vdW-DF2, 0.50 (55%) in r²SCAN+rVV10, 0.35 (39%) in optB88-vdW and 0.16 (18%) in RPBE. On average rev-vdW-DF2 put the 7 from the gas 0.56 eV (77%) too low, the 5 splittings on the surface 0.29 eV (31%) too low and the 3 recombinations 0.28 eV (22%) too high. In rev-vdW-DF2, 29 differences between them of over 0.2 eV (0.87 on average) were 58% off, and 86% had the right sign. So rev-vdW-DF2 missed our pass mark (0.2 eV and 25%, with differences under 50% off and 85% right in sign). RPBE met it. Trends between faces are barely tested. No measured case had a halogen, a precursor or a large ligand, or was on Mo or a silicide.", "That check is of clean faces. Among spectators only two values were checked, water's binding among O on Ru and CO's barrier to burning among O on Rh (with 0.44 of a layer, against the measured 0.5), and the mean absolute error was 0.18 eV (20% of the mean size) in rev-vdW-DF2, 0.33 (37%) in r²SCAN+rVV10, 0.18 (21%) in optB88-vdW and 0.27 (30%) in RPBE. These are too few for a pass.", "A lower arrangement may exist. A fragment that is no step's reactant has seldom had such a start.", "Of 161 random states and tops on covered faces, a search twice as long from another seed found one lower by over 0.1 eV for 29 (18%), by 1.12 eV at most, and only a higher one for 25. It found one for 1 of the 2 that had none.", "In 14 random cases with no spin in the narrower cells, VASP's r²SCAN+rVV10 gave the saddles' heights over their two ends within 0.008 eV of this program's on average (1.0% of their mean size), and 0.04 eV at worst."], "outcome": "The top is a saddle that was converged on DFT's forces, with a negative curvature along its mode. DFT relaxations from its two sides gave the structures before and after it. Those could stop at 0.05 eV/Å, so either may be a shelf and no true minimum.", "top_above_the_reactants_eV": {"covered": {"rev-vdW-DF2": 0.89, "r²SCAN+rVV10": 0.89, "optB88-vdW": 1.0, "RPBE": 1.03, "range": "0.14 eV, 15% of their mean size (0.11 eV without RPBE)"}, "clean": {"rev-vdW-DF2": 0.84, "r²SCAN+rVV10": 0.86, "optB88-vdW": 0.89, "RPBE": 0.94}}, "top_above_the_free_molecule_eV": {"covered": {"rev-vdW-DF2": 0.12, "r²SCAN+rVV10": -0.02, "optB88-vdW": 0.2, "RPBE": 1.19, "range": "1.21 eV, 316% of their mean size (0.22 eV without RPBE)", "signs": "too near zero to tell"}, "clean": {"rev-vdW-DF2": -0.5, "r²SCAN+rVV10": -0.62, "optB88-vdW": -0.45, "RPBE": 0.09}}, "top_above_the_products_eV": {"covered": {"rev-vdW-DF2": 1.38, "r²SCAN+rVV10": 1.45, "optB88-vdW": 1.37, "RPBE": 1.47, "range": "0.10 eV, 7% of their mean size (0.08 eV without RPBE)"}, "clean": {"rev-vdW-DF2": 1.42, "r²SCAN+rVV10": 1.5, "optB88-vdW": 1.45, "RPBE": 1.45}}, "reaction_energy_eV": {"covered": {"rev-vdW-DF2": -0.49, "r²SCAN+rVV10": -0.55, "optB88-vdW": -0.38, "RPBE": -0.44, "range": "0.17 eV, 37% of their mean size (0.17 eV without RPBE)", "signs": "agree"}, "clean": {"rev-vdW-DF2": -0.58, "r²SCAN+rVV10": -0.64, "optB88-vdW": -0.56, "RPBE": -0.51}}, "rise_of_the_top_from_the_clean_face_eV": {"rev-vdW-DF2": 0.62, "r²SCAN+rVV10": 0.59, "optB88-vdW": 0.65, "RPBE": 1.1, "range": "0.51 eV, 69% of their mean size (0.06 eV without RPBE)", "signs": "agree"}, "rates": {"about": "By transition-state theory, at kT/h over the highest in free energy of the top and the two sides, with no tunnelling, diffusion or count of equivalent paths. Where two fragments meet, a constant is per site, and is to be multiplied by both coverages. The adsorbate's atoms vibrate harmonically on a rigid slab, with imaginary modes and those under 50 cm⁻¹ raised to that, which understates the entropy of what is loosely bound. They leave out the layer's own vibrations and the entropy of its arrangements.", "°C": [200, 300, 400], "forward": {"rev-vdW-DF2_zero_point_change_to_the_top_eV": -0.21, "rev-vdW-DF2_prefactor_over_the_top_at_300_°C_per_s": "3.6e+12", "log10_rate_constant_per_s": {"rev-vdW-DF2": [5.3, 6.6, 7.5], "r²SCAN+rVV10": [5.2, 6.5, 7.5], "optB88-vdW": [4.1, 5.6, 6.7], "RPBE": [3.8, 5.3, 6.5], "range": [1.5, 1.3, 1.0], "range_without_RPBE": [1.2, 1.0, 0.8]}}, "backward": {"rev-vdW-DF2_zero_point_change_to_the_top_eV": -0.09, "rev-vdW-DF2_prefactor_over_the_top_at_300_°C_per_s": "1.7e+13", "log10_rate_constant_per_s": {"rev-vdW-DF2": [-0.6, 1.9, 3.6], "r²SCAN+rVV10": [-1.3, 1.3, 3.2], "optB88-vdW": [-0.5, 2.0, 3.7], "RPBE": [-1.6, 1.1, 3.0], "range": [1.1, 0.9, 0.7], "range_without_RPBE": [0.8, 0.7, 0.5]}}, "from_the_gas": {"about": "Of an ideal gas that is trapped at every collision, and then either leaves or takes this step, on 15 sites a nm². It assumes a free way to where the path begins, which may be a ready hole in the layer, so the real chance may be orders of magnitude lower.", "collisions_per_site_and_s_at_10_Pa": [20000.0, 18000.0, 16000.0], "log10_chance_per_collision_if_the_way_in_is_free": {"rev-vdW-DF2": [-3.5, -3.4, -3.3], "r²SCAN+rVV10": [-2.1, -2.2, -2.3], "optB88-vdW": [-4.5, -4.2, -4.0], "RPBE": [-15.0, -12.9, -11.4], "range": [12.9, 10.7, 9.1], "range_without_RPBE": [2.4, 2.0, 1.7]}}}, "in_rev-vdW-DF2": {"apart": {"NH3*": "N to 1 Ru", "H*": "H to 2 Ru", "NH2*": "N to 2 Ru"}, "along_the_path": {"before": {"eV_against_the_top_on_the_structures_mesh": -0.85, "parting_N1–H3_Å": 1.03, "bonded": "N to 1 Ru"}, "top": {"eV_against_the_top_on_the_structures_mesh": 0.0, "parting_N1–H3_Å": 1.39, "bonded": "N to 2 Ru; H to 1 Ru"}, "after": {"eV_against_the_top_on_the_structures_mesh": -0.86, "parting_N1–H3_Å": 2.98, "bonded": "N to 2 Ru; H to 3 Ru"}}, "at_the_top": {"bonds_to_the_slab_Å": {"N1–Ru(s)": [2.13, 2.38], "H3–Ru(s)": [1.88]}, "own_bonds_Å": {"N1–H2": 1.03, "N1–H4": 1.03}, "bader_charge_e": -0.18, "bader_charges_e": {"N1": -1.01, "H2": 0.37, "H3": 0.09, "H4": 0.38}, "work_function_eV": {"the_layer_alone": 3.86, "with_it": 3.63}, "wavenumbers_cm-1": "1194i 203 229 354 427 605 794 1017 1257 1451 3313 3418", "to_the_nearest_spectators_Å": ["H2–H(l) 2.16", "H4–C(l) 2.41", "H4–H(l) 2.64"], "structure_Å": "N1 0.00 0.00 0.72; H2 0.00 -0.88 1.25; H3 -1.22 -0.25 0.10; H4 -0.29 0.77 1.33; Ru(s) -0.48 0.11 -1.60; Ru(s) 1.85 0.32 -0.27; H(l) -0.01 -3.04 1.11; C(l) -1.53 2.81 1.65; H(l) -2.62 0.06 2.34"}}, "notes": ["In RPBE the reactant lies above the free molecule at this structure, so barriers and rates from that state mean little there."], "doubts": ["The barrier to getting through the layer from the gas has no estimate here, and may be what limits this step."], "run_times": ["a search for a fragment's layers with the learned potential PET-MAD (178 atoms): 8,970 s on 16 vCPUs (AMD EPYC).", "anneals by molecular dynamics, and relaxations with a learned potential, and not DFT (136 atoms): 132 s on one shared H100.", "relaxations with a learned potential, and not DFT (136 atoms): 3 s on one shared H100.", "rev-vdW-DF2 relaxation of a slab in our DFT code, 5 runs (136 atoms): 249 to 379 s each on 16 vCPUs (AMD EPYC).", "rev-vdW-DF2 single point on a slab in our DFT code, with a search for lower electronic states, 3 runs (136 to 140 atoms): 41 to 691 s each on 16 vCPUs (AMD EPYC).", "a search for a fragment's poses with the learned potential PET-MAD (84 atoms): 68 s on 16 vCPUs (AMD EPYC).", "a search for a step's saddles with the learned potential PET-MAD, 2 runs (84 to 140 atoms): 1,104 to 3,409 s each on 16 vCPUs (AMD EPYC).", "a search for a fragment's poses among spectators with the learned potential PET-MAD (140 atoms): 1,202 s on 16 vCPUs (AMD EPYC).", "rev-vdW-DF2 search for a saddle and its ends in our DFT code, with the learned potential PET-MAD choosing the steps (140 atoms): 1,109 s on 16 vCPUs (AMD EPYC).", "r²SCAN+rVV10 single point on a slab in our DFT code, with a search for lower electronic states, 2 runs (136 to 140 atoms): 219 to 502 s each on 16 vCPUs (AMD EPYC, Intel Xeon).", "optB88-vdW single point on a slab in our DFT code, with a search for lower electronic states, 2 runs (136 to 140 atoms): 66 to 238 s each on 16 vCPUs (AMD EPYC, Intel Xeon).", "RPBE single point on a slab in our DFT code, with a search for lower electronic states, 2 runs (136 to 140 atoms): 82 to 96 s each on 16 vCPUs (AMD EPYC).", "rev-vdW-DF2 force constants of an adsorbate by finite differences in our DFT code (140 atoms): 719 s on 16 vCPUs (Intel Xeon)."]}